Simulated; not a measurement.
{"material": "Mo₀.₂₅W₀.₇₅Se₂ on WS₂", "family": "stacked monolayers of transition-metal dichalcogenides", "design": {"first": "WS2", "second": "Mo0.25W0.75Se2"}, "what": "The band offsets of one monolayer on another. The barrier for an electron is the second sheet's conduction edge less the first's, and for a hole the first's valence edge less the second's. Where a sheet's two faces are of different elements, the one named last faces the other sheet. A polar sheet's free structure may be given either way up. No sheet's stability was tested. Structures are Cartesian, in Å.", "method": "Each free sheet is relaxed in r²SCAN+rVV10 within its structure type, after a rough relaxation in PBEsol. Its band edges against the vacuum are HSE06's, with r²SCAN's shift by spin–orbit coupling. A slightly strained common cell, relaxed in r²SCAN+rVV10, adds the dipole that joining makes. It stands for a twisted or incommensurate stack, on which the spacing and binding depend. The sheets' mixing of states and screening of each other are left out, as are excitons, and an alloy is one ordered cell. All is in VASP, without spin polarisation.", "check_against_measurements": {"summary": "Five measured barriers for electrons, all between dichalcogenides of Mo, W or Pt, were missed by 0.07 eV on average, and the difference between two that share a sheet by 0.13 eV, against 0.29 for predicting no change. Three are differences of excitons' energies that neglect their binding, so are probably too small (Baranowski 2017, Catanzaro 2023, Zhao 2024), one is converted from a valence offset (Li 2021, with Goryca 2019's gaps), and the only one from tunnelling spectra was missed by 0.26 eV (Zhang 2025). No polar sheet, no sheet of Zr, Hf or Pd, and no gap or binding energy was checked.", "properties": {"barrier for electrons": {"bar": "missed, with only five measured junctions and four independent changes, where it asks for six of each (their error in a change was 0.13 eV, against 0.29 for predicting none)", "least_change_taken_as_resolved": "0.3 eV"}}, "failed": {"barrier for holes": "an error in a change of 1.12 eV, against a bar of 0.35 and 1.07 for predicting no change, mostly through three doubtful measurements among nine"}}, "caution": "Some of these results are doubtful; see the notes after them.", "first": {"name": "WS2", "formula": "WS2", "structure_type": "trigonal prisms, like MoS₂", "edges_against_the_facing_vacuum_eV": {"r2SCAN": {"valence": -5.894, "conduction": -3.929}, "HSE06": {"valence": -6.093, "conduction": -3.777}, "HSE06_with_spin_orbit_shift": {"valence": -5.878, "conduction": -3.834}}, "edges_in_this_cell's_zone": ["K", "K"], "gap_eV": 2.044, "least_direct_gap_eV": 2.044, "vacuum_rise_from_far_to_facing_side_eV": -0.0, "before_relaxing": {"symbols": ["S", "W", "S"], "cell": [[3.1702, 0.0, 0.0], [-1.5851, 2.745474, 0.0], [0.0, 0.0, 17.166287]], "positions": [[0.0, 1.830316, 7.0], [0.0, 0.0, 8.583144], [0.0, 1.830316, 10.166287]]}, "relaxed": {"symbols": ["S", "W", "S"], "cell": [[3.173337, 0.0, 0.0], [-1.586668, 2.74819, 0.0], [0.0, 0.0, 17.126216]], "positions": [[-0.0, 1.832127, 7.0], [-0.0, 0.0, 8.563108], [-0.0, 1.832127, 10.126216]]}}, "second": {"name": "Mo0.25W0.75Se2", "formula": "MoW3Se8", "structure_type": "trigonal prisms, with the metals ordered in a 2×2 cell", "edges_against_the_facing_vacuum_eV": {"r2SCAN": {"valence": -5.37, "conduction": -3.743}, "HSE06": {"valence": -5.562, "conduction": -3.591}, "HSE06_with_spin_orbit_shift": {"valence": -5.36, "conduction": -3.618}}, "edges_in_this_cell's_zone": ["K", "K"], "gap_eV": 1.741, "least_direct_gap_eV": 1.741, "vacuum_rise_from_far_to_facing_side_eV": -0.0, "before_relaxing": {"symbols": ["Se", "Mo", "Se", "Se", "W", "Se", "Se", "W", "Se", "Se", "W", "Se"], "cell": [[6.7072, 0.0, 0.0], [-3.3536, 5.808606, 0.0], [0.0, 0.0, 17.349461]], "positions": [[-0.0, 1.936202, 7.0], [0.0, 0.0, 8.674731], [-0.0, 1.936202, 10.349461], [-1.6768, 4.840505, 7.0], [-1.6768, 2.904303, 8.674731], [-1.6768, 4.840505, 10.349461], [3.3536, 1.936202, 7.0], [3.3536, 0.0, 8.674731], [3.3536, 1.936202, 10.349461], [1.6768, 4.840505, 7.0], [1.6768, 2.904303, 8.674731], [1.6768, 4.840505, 10.349461]]}, "relaxed": {"symbols": ["Se", "Mo", "Se", "Se", "W", "Se", "Se", "W", "Se", "Se", "W", "Se"], "cell": [[6.612208, 0.0, 0.0], [-3.306104, 5.72634, 0.0], [0.0, 0.0, 17.330514]], "positions": [[-0.0, 1.909514, 7.0], [-0.0, 0.0, 8.665257], [-0.0, 1.909514, 10.330514], [-1.652416, 4.771583, 7.0], [-1.647469, 2.866394, 8.665257], [-1.652416, 4.771583, 10.330514], [3.306104, 1.90878, 7.003111], [-0.0, 5.719893, 8.665257], [3.306104, 1.90878, 10.327403], [1.652416, 4.771583, 7.0], [1.647469, 2.866394, 8.665257], [1.652416, 4.771583, 10.330514]]}}, "alignment": "type II, with electrons in WS₂ and holes in Mo₀.₂₅W₀.₇₅Se₂, 1.55 eV apart", "barriers_from_first_into_second_eV": {"electron": 0.191, "hole": -0.494}, "stack": {"principal_strains": [[0.0005, 0.0005], [-0.0005, -0.0005]], "spacing_A": 3.455, "rigid_binding_meV_per_A2": 17.68, "rise_of_second_sheet_by_the_dipole_eV": -0.025, "before_relaxing": {"symbols": ["S", "W", "S", "S", "W", "S", "S", "W", "S", "S", "W", "S", "S", "W", "S", "S", "W", "S", "S", "W", "S", "S", "W", "S", "S", "W", "S", "S", "W", "S", "S", "W", "S", "S", "W", "S", "S", "W", "S", "Se", "Mo", "Se", "Se", "W", "Se", "Se", "W", "Se", "Se", "W", "Se", "Se", "Mo", "Se", "Se", "W", "Se", "Se", "W", "Se", "Se", "W", "Se", "Se", "Mo", "Se", "Se", "W", "Se", "Se", "W", "Se", "Se", "W", "Se"], "cell": [[11.447155, 0.0, 0.0], [5.723578, 9.913528, 0.0], [0.0, 0.0, 23.79573]], "positions": [[10.126331, 7.879984, 7.0], [8.805505, 9.150949, 8.563108], [10.126331, 7.879984, 10.126216], [13.208257, 7.117405, 7.0], [11.887431, 8.38837, 8.563108], [13.208257, 7.117405, 10.126216], [4.843028, 6.354826, 7.0], [14.969357, 7.625791, 8.563108], [4.843028, 6.354826, 10.126216], [7.924954, 5.592247, 7.0], [6.604129, 6.863212, 8.563108], [7.924954, 5.592247, 10.126216], [11.006881, 4.829667, 7.0], [9.686055, 6.100633, 8.563108], [11.006881, 4.829667, 10.126216], [2.641652, 4.067088, 7.0], [12.767981, 5.338054, 8.563108], [2.641652, 4.067088, 10.126216], [5.723578, 3.304509, 7.0], [4.402752, 4.575474, 8.563108], [5.723578, 3.304509, 10.126216], [8.805505, 2.54193, 7.0], [7.484679, 3.812895, 8.563108], [8.805505, 2.54193, 10.126216], [11.887431, 1.779351, 7.0], [10.566605, 3.050316, 8.563108], [11.887431, 1.779351, 10.126216], [3.522202, 1.016772, 7.0], [2.201376, 2.287737, 8.563108], [3.522202, 1.016772, 10.126216], [6.604128, 0.254193, 7.0], [5.283302, 1.525158, 8.563108], [6.604128, 0.254193, 10.126216], [15.409633, 9.405142, 7.0], [8.365229, 0.762579, 8.563108], [15.409633, 9.405142, 10.126216], [7.044404, 8.642563, 7.0], [0.0, 0.0, 8.563108], [7.044404, 8.642563, 10.126216], [12.711452, 5.126129, 16.79573], [11.757156, 6.779019, 15.130473], [12.711452, 5.126129, 13.465216], [4.124985, 3.474509, 16.79573], [3.168568, 5.121183, 15.130473], [4.124985, 3.474509, 13.465216], [9.849296, 3.474509, 16.792619], [3.168567, 1.827835, 15.130473], [9.849296, 3.474509, 13.468327], [1.264297, 1.82289, 16.79573], [11.763599, 3.474509, 15.130473], [1.264297, 1.82289, 13.465216], [6.987874, 1.821619, 16.79573], [6.033578, 3.474509, 15.130473], [6.987874, 1.821619, 13.465216], [9.848562, 0.17, 16.79573], [8.892145, 1.816674, 15.130473], [9.848562, 0.17, 13.465216], [4.125718, 0.17, 16.792619], [14.615723, 8.436854, 15.130473], [4.125718, 0.17, 13.468327], [12.711452, 8.431909, 16.79573], [6.040021, 0.169999, 15.130473], [12.711452, 8.431909, 13.465216], [6.987875, 8.430638, 16.79573], [0.31, 0.17, 15.130473], [6.987875, 8.430638, 13.465216], [9.848562, 6.779018, 16.79573], [8.892146, 8.425692, 15.130473], [9.848562, 6.779018, 13.465216], [4.125719, 6.779019, 16.792619], [8.892145, 5.132345, 15.130473], [4.125719, 6.779019, 13.468327], [6.987875, 5.127399, 16.79573], [6.040022, 6.779018, 15.130473], [6.987875, 5.127399, 13.465216]]}, "relaxed": {"symbols": ["S", "W", "S", "S", "W", "S", "S", "W", "S", "S", "W", "S", "S", "W", "S", "S", "W", "S", "S", "W", "S", "S", "W", "S", "S", "W", "S", "S", "W", "S", "S", "W", "S", "S", "W", "S", "S", "W", "S", "Se", "Mo", "Se", "Se", "W", "Se", "Se", "W", "Se", "Se", "W", "Se", "Se", "Mo", "Se", "Se", "W", "Se", "Se", "W", "Se", "Se", "W", "Se", "Se", "Mo", "Se", "Se", "W", "Se", "Se", "W", "Se", "Se", "W", "Se"], "cell": [[11.447155, 0.0, 0.0], [5.723578, 9.913528, 0.0], [0.0, 0.0, 23.913072]], "positions": [[10.126556, 7.879174, 7.000983], [8.806402, 9.151961, 8.562872], [10.127509, 7.882098, 10.126836], [13.207733, 7.118031, 7.001257], [11.887915, 8.38822, 8.564626], [13.208727, 7.11572, 10.128547], [4.84388, 6.354737, 7.000989], [14.969443, 7.624574, 8.563173], [4.846173, 6.353232, 10.124311], [7.925456, 5.592076, 7.001418], [6.60527, 6.863243, 8.562603], [7.929034, 5.593996, 10.126298], [11.007969, 4.830281, 7.001263], [9.687451, 6.101282, 8.564146], [11.007594, 4.830579, 10.129545], [2.642014, 4.06747, 7.001727], [12.76793, 5.338225, 8.564513], [2.640679, 4.067626, 10.129125], [5.723847, 3.304537, 7.002274], [4.40335, 4.574806, 8.564579], [5.725008, 3.305114, 10.129036], [8.805375, 2.541651, 7.001584], [7.485074, 3.812782, 8.565027], [8.805188, 2.540519, 10.128767], [11.886573, 1.779007, 7.000531], [10.565899, 3.050928, 8.564033], [11.88352, 1.779384, 10.124206], [3.522254, 1.017258, 7.001312], [2.200559, 2.288349, 8.563872], [3.519932, 1.019691, 10.126407], [6.603981, 0.254253, 7.001796], [5.283524, 1.525727, 8.565227], [6.603557, 0.253128, 10.129472], [15.410627, 9.404567, 7.000421], [8.36501, 0.762125, 8.564404], [15.409252, 9.401349, 10.122944], [7.044781, 8.643707, 7.0], [-0.000555, 0.000167, 8.561368], [7.04507, 8.64446, 10.119563], [12.711291, 5.126161, 16.912355], [11.757355, 6.778869, 15.245634], [12.711416, 5.126605, 13.577221], [4.124963, 3.474482, 16.912191], [3.167484, 5.1208, 15.245905], [4.125578, 3.47383, 13.578058], [9.849259, 3.47457, 16.908941], [3.168929, 1.827619, 15.246825], [9.849669, 3.474699, 13.581789], [1.264068, 1.822659, 16.912728], [11.763592, 3.474812, 15.245985], [1.267916, 1.822999, 13.581935], [6.987801, 1.821668, 16.912416], [6.03324, 3.474168, 15.24677], [6.98745, 1.822571, 13.577454], [9.848848, 0.16996, 16.912617], [8.891406, 1.817591, 15.246613], [9.848987, 0.173674, 13.583292], [4.125558, 0.169786, 16.909131], [14.614367, 8.437608, 15.246904], [4.127531, 0.167656, 13.583697], [12.71131, 8.431614, 16.912447], [6.040151, 0.169803, 15.246531], [12.710137, 8.433416, 13.578193], [6.987728, 8.430672, 16.913072], [0.31051, 0.170676, 15.247931], [6.986995, 8.429018, 13.586387], [9.848696, 6.77896, 16.91228], [8.892355, 8.424693, 15.247074], [9.847652, 6.775756, 13.579606], [4.125519, 6.779012, 16.909235], [8.891105, 5.131832, 15.246285], [4.122174, 6.780864, 13.58529], [6.987601, 5.127307, 16.912638], [6.038772, 6.777967, 15.247571], [6.984406, 5.125025, 13.580331]]}}, "notes_on_the_results": {"warnings": ["One barrier is too near zero for this method to settle the type of alignment."]}, "run_times": ["r²SCAN+rVV10 relaxation of a free sheet in VASP, on 10×10 k-points (3 atoms): 177 s on 16 vCPUs (AMD EPYC).", "r²SCAN and HSE06 bands of a free sheet in VASP, on 18×18 k-points (3 atoms): 328 s on 16 vCPUs (AMD EPYC).", "r²SCAN bands of a free sheet with spin–orbit coupling in VASP, on 36×36 k-points (3 atoms): 400 s on 16 vCPUs (AMD EPYC).", "r²SCAN+rVV10 relaxation of a free sheet in VASP, on 5×5 k-points (12 atoms): 1,247 s on 16 vCPUs (Intel Xeon).", "r²SCAN and HSE06 bands of a free sheet in VASP, on 6×6 k-points (12 atoms): 261 s on 60 vCPUs (Intel Xeon).", "r²SCAN bands of a free sheet with spin–orbit coupling in VASP, on 6×6 k-points (12 atoms): 199 s on 60 vCPUs (Intel Xeon).", "r²SCAN+rVV10 search for the stack's spacing in VASP, on 2×2 k-points (75 atoms): 2,306 s on 60 vCPUs (AMD EPYC).", "r²SCAN+rVV10 relaxation of the stack in VASP, on 2×2 k-points (75 atoms): 1,002 s on 60 vCPUs (AMD EPYC).", "r²SCAN+rVV10 energy and dipole of the stack in VASP, on 2×2 k-points (75 atoms): 586 s on 60 vCPUs (AMD EPYC).", "r²SCAN+rVV10 energy and dipole of the stack's lower sheet in VASP, on 2×2 k-points (39 atoms): 2,437 s on 60 vCPUs (Intel Xeon).", "r²SCAN+rVV10 energy and dipole of the stack's upper sheet in VASP, on 2×2 k-points (36 atoms): 1,562 s on 60 vCPUs (AMD EPYC)."]}